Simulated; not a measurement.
{"series": "Gases through graphene with a divacancy", "what_changes": "the gas", "about": "These values are gathered from the members' own records, and the series may have further members that aren't given here. A pair of members is compared in the methods that have both. The methods disagree on it if two put it in opposite orders, each by more than any stated margin, and it's otherwise too close to tell if one is within that margin. Signs are counted likewise. A percentage is null where the mean size is within the margin. Agreement between methods doesn't show that they're right.", "quantities": [{"quantity": "the highest saddle on the lowest way through that was found, over the free gas and the empty sheet (negative where it's no barrier to a molecule that comes from the gas), in eV", "methods_and_checks": ["Plane-wave PAW DFT in VASP 6.6.1, on a neutral, free-standing sheet. r²SCAN+rVV10 (in TaS₂ and NbS₂, rev-vdW-DF2) relaxed the minima and paths, which the learned potential PET-MAD-S 1.6 proposed, and the other functionals are single points at its structures. Energies are static, with no zero-point terms. This kind missed four of its five marks against measurements, in r²SCAN+rVV10, one of them only for want of two rates. The barriers out of bilayer silica's cage for Ar, Kr and Xe are 1% under, 11% over and 22% over those that we infer from release temperatures on Ru (Zhong et al., Adv. Funct. Mater. 29, 1806583), so their rise from Ar to Xe is 57% too steep. Ten wells on graphene are 19% deeper in all than values scaled from graphite's, and neon's twice as deep. Three wells' heights are within 4%. Of twelve measured limits on rates through perfect sheets, ten are met, and for two we have no rate. We found no measured barrier for a known vacancy, boundary or hole, so those are unchecked. The search can miss a lower path or minimum. Eight random cases were searched again, harder and from another seed: seven gave the same within 2 meV, and one a top 16% higher. In cells 1.8 times as large, three cases on graphene and h-BN had tops and wells within 7%. The other functionals are at the main one's lattice constant, so part of their spread is strain. In graphene and h-BN, RPBE gains about 0.8 eV for each Å by which the sheet's bonds lengthen in all, which can be most of a low barrier, and rev-vdW-DF2 a third of that. On the chalcogenides that turns the relaxations' noise into up to 0.01 eV, or all of helium's well. "], "members": [{"member": "H₂", "note": "The search met a minimum in which the gas has broken, 2.47 eV under the free gas in r²SCAN+rVV10, which includes any change in the sheet's own form. The barrier to that wasn't calculated.", "r²SCAN+rVV10": 4.33, "HSE06+D3(BJ)": 4.18, "rev-vdW-DF2": 4.33, "RPBE+D3(0)": 4.49}, {"member": "He", "r²SCAN+rVV10": 3.0, "HSE06+D3(BJ)": 2.96, "rev-vdW-DF2": 3.06, "RPBE+D3(0)": 3.24}, {"member": "H₂O", "note": "There is no barrier to give, as the learned potential found no way on which the gas came through whole and left the sheet's atoms in their places. DFT didn't test that. The search met a minimum in which the gas has broken, 4.76 eV under the free gas in r²SCAN+rVV10, which includes any change in the sheet's own form. The barrier to that wasn't calculated."}, {"member": "HF", "note": "There is no barrier to give, as the learned potential found no way on which the gas came through whole and left the sheet's atoms in their places. DFT didn't test that. The search met a minimum in which the gas has broken, 1.34 eV under the free gas in r²SCAN+rVV10, which includes any change in the sheet's own form. The barrier to that wasn't calculated."}, {"member": "Ne", "r²SCAN+rVV10": 5.75, "HSE06+D3(BJ)": 6.06, "rev-vdW-DF2": 5.84, "RPBE+D3(0)": 6.33}, {"member": "N₂", "note": "There is no barrier to give, as no path gave a reliable top. The gas bonds to the opening on its way, so it may stay there, and block it or react further, instead of passing. On the way one of the gas's own bonds stretches to 1.6 Å, and then forms again. The search met a minimum in which the gas has bonded to the sheet, 5.15 eV under the free gas in r²SCAN+rVV10, which includes any change in the sheet's own form."}, {"member": "O₂", "note": "There is no barrier to give, as the learned potential found no way on which the gas came through whole and left the sheet's atoms in their places. DFT didn't test that. The search met a minimum in which the gas has broken, 8.22 eV under the free gas in r²SCAN+rVV10, which includes any change in the sheet's own form. The barrier to that wasn't calculated."}, {"member": "Ar", "note": "The top isn't a saddle, but the lowest point nearby at which the states of 0 and 2 μB cross in r²SCAN+rVV10, so this path changes its total spin there, and no rate is given. Only those two were calculated there. Each functional's energy is the mean of the two, with the weights at which r²SCAN+rVV10's forces cancel, and the top's moments, gaps and charge are those of the state of 2 μB. ", "r²SCAN+rVV10": 7.22, "HSE06+D3(BJ)": 7.59, "rev-vdW-DF2": 7.44, "RPBE+D3(0)": 8.0}], "agreement": {"margin": 0.05, "all methods": {"on_each_member's_sign": {"agree": 4, "disagree": 0}, "on_each_pair's_order": {"agree": 6, "disagree": 0}}, "HSE06+D3(BJ) against r²SCAN+rVV10": {"on_each_member's_sign": {"agree": 4, "disagree": 0}, "on_each_pair's_order": {"agree": 6, "disagree": 0}, "mean_difference": 0.122, "mean_absolute_difference_as_percent_of_the_mean_size": 4.3, "mean_absolute_difference_in_changes_between_members_as_percent_of_their_mean_size": 13.6}, "rev-vdW-DF2 against r²SCAN+rVV10": {"on_each_member's_sign": {"agree": 4, "disagree": 0}, "on_each_pair's_order": {"agree": 6, "disagree": 0}, "mean_difference": 0.0925, "mean_absolute_difference_as_percent_of_the_mean_size": 1.8, "mean_absolute_difference_in_changes_between_members_as_percent_of_their_mean_size": 4.9}, "RPBE+D3(0) against r²SCAN+rVV10": {"on_each_member's_sign": {"agree": 4, "disagree": 0}, "on_each_pair's_order": {"agree": 6, "disagree": 0}, "mean_difference": 0.44, "mean_absolute_difference_as_percent_of_the_mean_size": 8.7, "mean_absolute_difference_in_changes_between_members_as_percent_of_their_mean_size": 15.6}}}, {"quantity": "the lowest unbonded minimum that was found at the opening before any hump of the way through, from above, over the free gas and the empty sheet (negative where it binds), in eV", "methods_and_checks": ["Plane-wave PAW DFT in VASP 6.6.1, on a neutral, free-standing sheet. r²SCAN+rVV10 (in TaS₂ and NbS₂, rev-vdW-DF2) relaxed the minima and paths, which the learned potential PET-MAD-S 1.6 proposed, and the other functionals are single points at its structures. Energies are static, with no zero-point terms. This kind missed four of its five marks against measurements, in r²SCAN+rVV10, one of them only for want of two rates. The barriers out of bilayer silica's cage for Ar, Kr and Xe are 1% under, 11% over and 22% over those that we infer from release temperatures on Ru (Zhong et al., Adv. Funct. Mater. 29, 1806583), so their rise from Ar to Xe is 57% too steep. Ten wells on graphene are 19% deeper in all than values scaled from graphite's, and neon's twice as deep. Three wells' heights are within 4%. Of twelve measured limits on rates through perfect sheets, ten are met, and for two we have no rate. We found no measured barrier for a known vacancy, boundary or hole, so those are unchecked. The search can miss a lower path or minimum. Eight random cases were searched again, harder and from another seed: seven gave the same within 2 meV, and one a top 16% higher. In cells 1.8 times as large, three cases on graphene and h-BN had tops and wells within 7%. The other functionals are at the main one's lattice constant, so part of their spread is strain. In graphene and h-BN, RPBE gains about 0.8 eV for each Å by which the sheet's bonds lengthen in all, which can be most of a low barrier, and rev-vdW-DF2 a third of that. On the chalcogenides that turns the relaxations' noise into up to 0.01 eV, or all of helium's well. "], "members": [{"member": "H₂", "r²SCAN+rVV10": -0.051, "HSE06+D3(BJ)": -0.062, "rev-vdW-DF2": -0.056, "RPBE+D3(0)": -0.058}, {"member": "He", "r²SCAN+rVV10": -0.016, "HSE06+D3(BJ)": -0.021, "rev-vdW-DF2": -0.022, "RPBE+D3(0)": -0.027}, {"member": "H₂O", "r²SCAN+rVV10": -0.181, "HSE06+D3(BJ)": -0.14, "rev-vdW-DF2": -0.141, "RPBE+D3(0)": -0.157}, {"member": "HF", "r²SCAN+rVV10": -0.199, "HSE06+D3(BJ)": -0.155, "rev-vdW-DF2": -0.172, "RPBE+D3(0)": -0.174}, {"member": "Ne", "r²SCAN+rVV10": -0.065, "HSE06+D3(BJ)": -0.031, "rev-vdW-DF2": -0.039, "RPBE+D3(0)": -0.032}, {"member": "N₂", "r²SCAN+rVV10": -0.131, "HSE06+D3(BJ)": -0.123, "rev-vdW-DF2": -0.123, "RPBE+D3(0)": -0.111}, {"member": "O₂", "r²SCAN+rVV10": -0.136, "HSE06+D3(BJ)": -0.081, "rev-vdW-DF2": -0.131, "RPBE+D3(0)": -0.095}, {"member": "Ar", "r²SCAN+rVV10": -0.11, "HSE06+D3(BJ)": -0.101, "rev-vdW-DF2": -0.098, "RPBE+D3(0)": -0.08}], "agreement": {"margin": 0.02, "all methods": {"on_each_member's_sign": {"agree": 7, "disagree": 0, "too_close_to_tell": 1}, "on_each_pair's_order": {"agree": 20, "disagree": 0, "too_close_to_tell": 8}}, "HSE06+D3(BJ) against r²SCAN+rVV10": {"on_each_member's_sign": {"agree": 7, "disagree": 0, "too_close_to_tell": 1}, "on_each_pair's_order": {"agree": 21, "disagree": 0, "too_close_to_tell": 7}, "mean_difference": 0.0219, "mean_absolute_difference_as_percent_of_the_mean_size": 23.3, "mean_absolute_difference_in_changes_between_members_as_percent_of_their_mean_size": 38.4}, "rev-vdW-DF2 against r²SCAN+rVV10": {"on_each_member's_sign": {"agree": 7, "disagree": 0, "too_close_to_tell": 1}, "on_each_pair's_order": {"agree": 22, "disagree": 0, "too_close_to_tell": 6}, "mean_difference": 0.0134, "mean_absolute_difference_as_percent_of_the_mean_size": 14.5, "mean_absolute_difference_in_changes_between_members_as_percent_of_their_mean_size": 25.4}, "RPBE+D3(0) against r²SCAN+rVV10": {"on_each_member's_sign": {"agree": 7, "disagree": 0, "too_close_to_tell": 1}, "on_each_pair's_order": {"agree": 23, "disagree": 0, "too_close_to_tell": 5}, "mean_difference": 0.0194, "mean_absolute_difference_as_percent_of_the_mean_size": 21.5, "mean_absolute_difference_in_changes_between_members_as_percent_of_their_mean_size": 27.5}}}]}